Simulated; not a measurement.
{"series": "Monolayers with Pd on the site of a cation beside a vacancy on the site of an anion", "what_changes": "the host", "about": "These values are gathered from the members' own records, and the series may have further members that aren't given here. A pair of members is compared in the methods that have both. The methods disagree on it if two put it in opposite orders, each by more than any stated margin, and it's otherwise too close to tell if one is within that margin. Signs are counted likewise. A percentage is null where the mean size is within the margin. Agreement between methods doesn't show that they're right.", "quantities": [{"quantity": "the neutral defect's formation energy, with every element from its own phase, in eV", "methods_and_checks": ["Plane-wave DFT, of single defects or pairs in free-standing monolayers, in cells of 72 to 252 sites at Γ, with no spin–orbit coupling. Each charge's lowest shape and spin was searched for, and charged cells are corrected to a lone defect. HSE06, r²SCAN+rVV10 and rev-vdW-DF2 are relaxed on their own lattices. The screened hybrid, whose exact exchange follows the sheet's screening, is a single point on HSE06's structure. X_Y is X on a site of Y, v a vacancy, ad an adatom and i an interstitial. The levels missed their lab check, by about 15% of the gap against 12 that were measured on substrates, and ordered those no better than chance. HSE06's type of doping was right in 24 of 26 cases. No formation energy was checked against a measurement."], "members": [{"member": "Pd_Mo–v_S in MoS₂", "note": "Its reservoir is a metal that HSE06 suits poorly.", "HSE06": 6.14, "r²SCAN+rVV10": 6.15, "rev-vdW-DF2": 5.97}, {"member": "Pd_W–v_S in WS₂", "note": "Its reservoir is a metal that HSE06 suits poorly.", "HSE06": 6.39, "r²SCAN+rVV10": 6.35, "rev-vdW-DF2": 6.15}, {"member": "Pd_W–v_Se in WSe₂", "note": "Its reservoir is a metal that HSE06 suits poorly.", "HSE06": 5.04, "r²SCAN+rVV10": 5.01, "rev-vdW-DF2": 4.76}, {"member": "Pd_Mo–v_Se in MoSe₂", "note": "Its reservoir is a metal that HSE06 suits poorly.", "HSE06": 4.99, "r²SCAN+rVV10": 5.09, "rev-vdW-DF2": 4.83}, {"member": "Pd_Mo–v_Te in MoTe₂", "note": "Its reservoir is a metal that HSE06 suits poorly.", "HSE06": 2.85, "r²SCAN+rVV10": 2.99, "rev-vdW-DF2": 3.07}, {"member": "Pd_Pt–v_Se in PtSe₂", "note": "Its reservoir is a metal that HSE06 suits poorly.", "HSE06": 2.39, "r²SCAN+rVV10": 2.26, "rev-vdW-DF2": 1.98}, {"member": "Pd_Pt–v_S in PtS₂", "note": "Its reservoir is a metal that HSE06 suits poorly.", "HSE06": 2.49, "r²SCAN+rVV10": 2.35, "rev-vdW-DF2": 2.11}], "agreement": {"margin": 0.1, "all methods": {"on_each_member's_sign": {"agree": 7, "disagree": 0}, "on_each_pair's_order": {"agree": 19, "disagree": 0, "too_close_to_tell": 2}}, "r²SCAN+rVV10 against HSE06": {"on_each_member's_sign": {"agree": 7, "disagree": 0}, "on_each_pair's_order": {"agree": 19, "disagree": 0, "too_close_to_tell": 2}, "mean_difference": -0.0129, "mean_absolute_difference_as_percent_of_the_mean_size": 1.9, "mean_absolute_difference_in_changes_between_members_as_percent_of_their_mean_size": 6.3}, "rev-vdW-DF2 against HSE06": {"on_each_member's_sign": {"agree": 7, "disagree": 0}, "on_each_pair's_order": {"agree": 19, "disagree": 0, "too_close_to_tell": 2}, "mean_difference": -0.203, "mean_absolute_difference_as_percent_of_the_mean_size": 6.1, "mean_absolute_difference_in_changes_between_members_as_percent_of_their_mean_size": 11.4}}}, {"quantity": "the (+1/0) level, in eV above the middle of each method's own gap", "methods_and_checks": ["Plane-wave DFT, of single defects or pairs in free-standing monolayers, in cells of 72 to 252 sites at Γ, with no spin–orbit coupling. Each charge's lowest shape and spin was searched for, and charged cells are corrected to a lone defect. HSE06, r²SCAN+rVV10 and rev-vdW-DF2 are relaxed on their own lattices. The screened hybrid, whose exact exchange follows the sheet's screening, is a single point on HSE06's structure. X_Y is X on a site of Y, v a vacancy, ad an adatom and i an interstitial. The levels missed their lab check, by about 15% of the gap against 12 that were measured on substrates, and ordered those no better than chance. HSE06's type of doping was right in 24 of 26 cases. No formation energy was checked against a measurement."], "members": [{"member": "Pd_Mo–v_S in MoS₂", "note": "HSE06's gap is 2.22 eV.", "HSE06": -0.58, "screened hybrid": -0.55, "r²SCAN+rVV10": -0.58, "rev-vdW-DF2": -0.6}, {"member": "Pd_W–v_S in WS₂", "note": "HSE06's gap is 2.36 eV.", "HSE06": -0.69, "screened hybrid": -0.65, "r²SCAN+rVV10": -0.65, "rev-vdW-DF2": -0.69}, {"member": "Pd_W–v_Se in WSe₂", "note": "HSE06's gap is 2.08 eV.", "HSE06": -0.64, "screened hybrid": -0.6, "r²SCAN+rVV10": -0.6, "rev-vdW-DF2": -0.64}, {"member": "Pd_Mo–v_Se in MoSe₂", "note": "HSE06's gap is 1.98 eV.", "HSE06": -0.57, "screened hybrid": -0.51, "r²SCAN+rVV10": -0.52, "rev-vdW-DF2": -0.56}, {"member": "Pd_Mo–v_Te in MoTe₂", "note": "HSE06's gap is 1.57 eV.", "HSE06": -0.51, "screened hybrid": -0.42, "r²SCAN+rVV10": -0.43, "rev-vdW-DF2": -0.46}, {"member": "Pd_Pt–v_Se in PtSe₂", "note": "HSE06's gap is 1.98 eV.", "HSE06": -0.68, "screened hybrid": -0.67, "r²SCAN+rVV10": -0.74, "rev-vdW-DF2": -0.69}, {"member": "Pd_Pt–v_S in PtS₂", "note": "HSE06's gap is 2.69 eV.", "HSE06": -0.81, "screened hybrid": -0.85, "r²SCAN+rVV10": -0.88, "rev-vdW-DF2": -0.85}], "agreement": {"margin": 0.1, "all methods": {"on_each_member's_sign": {"agree": 7, "disagree": 0}, "on_each_pair's_order": {"agree": 11, "disagree": 0, "too_close_to_tell": 10}}, "screened hybrid against HSE06": {"on_each_member's_sign": {"agree": 7, "disagree": 0}, "on_each_pair's_order": {"agree": 11, "disagree": 0, "too_close_to_tell": 10}, "mean_difference": 0.0329, "mean_absolute_difference_as_percent_of_the_mean_size": 6.9, "mean_absolute_difference_in_changes_between_members_as_percent_of_their_mean_size": 40.3}, "r²SCAN+rVV10 against HSE06": {"on_each_member's_sign": {"agree": 7, "disagree": 0}, "on_each_pair's_order": {"agree": 11, "disagree": 0, "too_close_to_tell": 10}, "mean_difference": 0.0114, "mean_absolute_difference_as_percent_of_the_mean_size": 7.6, "mean_absolute_difference_in_changes_between_members_as_percent_of_their_mean_size": 57.3}, "rev-vdW-DF2 against HSE06": {"on_each_member's_sign": {"agree": 7, "disagree": 0}, "on_each_pair's_order": {"agree": 11, "disagree": 0, "too_close_to_tell": 10}, "mean_difference": -0.00143, "mean_absolute_difference_as_percent_of_the_mean_size": 2.9, "mean_absolute_difference_in_changes_between_members_as_percent_of_their_mean_size": 27.4}}}, {"quantity": "the (0/-1) level, in eV above the middle of each method's own gap", "methods_and_checks": ["Plane-wave DFT, of single defects or pairs in free-standing monolayers, in cells of 72 to 252 sites at Γ, with no spin–orbit coupling. Each charge's lowest shape and spin was searched for, and charged cells are corrected to a lone defect. HSE06, r²SCAN+rVV10 and rev-vdW-DF2 are relaxed on their own lattices. The screened hybrid, whose exact exchange follows the sheet's screening, is a single point on HSE06's structure. X_Y is X on a site of Y, v a vacancy, ad an adatom and i an interstitial. The levels missed their lab check, by about 15% of the gap against 12 that were measured on substrates, and ordered those no better than chance. HSE06's type of doping was right in 24 of 26 cases. No formation energy was checked against a measurement."], "members": [{"member": "Pd_Mo–v_S in MoS₂", "note": "HSE06's gap is 2.22 eV.", "HSE06": 0.7, "screened hybrid": 0.72, "r²SCAN+rVV10": 0.67, "rev-vdW-DF2": 0.67}, {"member": "Pd_W–v_S in WS₂", "note": "HSE06's gap is 2.36 eV.", "HSE06": 0.54, "screened hybrid": 0.5, "r²SCAN+rVV10": 0.5, "rev-vdW-DF2": 0.42}, {"member": "Pd_W–v_Se in WSe₂", "note": "HSE06's gap is 2.08 eV.", "HSE06": 0.5, "screened hybrid": 0.45, "r²SCAN+rVV10": 0.47, "rev-vdW-DF2": 0.38}, {"member": "Pd_Mo–v_Se in MoSe₂", "note": "HSE06's gap is 1.98 eV.", "HSE06": 0.54, "screened hybrid": 0.56, "r²SCAN+rVV10": 0.54, "rev-vdW-DF2": 0.56}, {"member": "Pd_Mo–v_Te in MoTe₂", "note": "HSE06's gap is 1.57 eV. At the charge -1, r²SCAN+rVV10 has another shape or spin than HSE06, and rev-vdW-DF2 starts from that.", "HSE06": 0.01, "screened hybrid": 0.13, "r²SCAN+rVV10": 0.12, "rev-vdW-DF2": 0.1}, {"member": "Pd_Pt–v_Se in PtSe₂", "note": "HSE06's gap is 1.98 eV.", "HSE06": 0.4, "screened hybrid": 0.49, "r²SCAN+rVV10": 0.57, "rev-vdW-DF2": 0.64}, {"member": "Pd_Pt–v_S in PtS₂", "note": "HSE06's gap is 2.69 eV.", "HSE06": 0.54, "screened hybrid": 0.59, "r²SCAN+rVV10": 0.69, "rev-vdW-DF2": 0.74}], "agreement": {"margin": 0.1, "all methods": {"on_each_member's_sign": {"agree": 6, "disagree": 0, "too_close_to_tell": 1}, "on_each_pair's_order": {"agree": 9, "disagree": 1, "too_close_to_tell": 11}}, "screened hybrid against HSE06": {"on_each_member's_sign": {"agree": 6, "disagree": 0, "too_close_to_tell": 1}, "on_each_pair's_order": {"agree": 11, "disagree": 0, "too_close_to_tell": 10}, "mean_difference": 0.03, "mean_absolute_difference_as_percent_of_the_mean_size": 12.1, "mean_absolute_difference_in_changes_between_members_as_percent_of_their_mean_size": 33.5}, "r²SCAN+rVV10 against HSE06": {"on_each_member's_sign": {"agree": 6, "disagree": 0, "too_close_to_tell": 1}, "on_each_pair's_order": {"agree": 10, "disagree": 0, "too_close_to_tell": 11}, "mean_difference": 0.0471, "mean_absolute_difference_as_percent_of_the_mean_size": 16.4, "mean_absolute_difference_in_changes_between_members_as_percent_of_their_mean_size": 47.3}, "rev-vdW-DF2 against HSE06": {"on_each_member's_sign": {"agree": 6, "disagree": 0, "too_close_to_tell": 1}, "on_each_pair's_order": {"agree": 9, "disagree": 1, "too_close_to_tell": 11}, "mean_difference": 0.04, "mean_absolute_difference_as_percent_of_the_mean_size": 25.4, "mean_absolute_difference_in_changes_between_members_as_percent_of_their_mean_size": 77.0}}}]}